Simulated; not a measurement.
{"material": "amorphous Ti₅₈Mo₂₄Si₁₂W₆", "nominal_atomic_percent": {"Mo": 24.0, "Si": 12.0, "Ti": 58.0, "W": 6.0}, "how_its_cells_were_made": "The learned potential PET-MAD-S 1.6 cooled 6 melts of about 100 atoms (starting temperature 2100 to 2300 K) at 23 to 26 K/ps, with its pressure corrected to DFT's, to 45% of their starting temperature, and then to 300 K in a few ps. VASP, in r²SCAN at one k-point, without spin, then relaxed each glass's atoms and volume at 0 K. So fast a quench leaves more disorder than a real glass has, and the composition may really crystallise or unmix.", "cell": "Number 6 of 6. One cell's values scatter about the glass's.", "atoms_in_the_cell": {"Mo": 24, "Si": 12, "Ti": 58, "W": 6}, "structure": {"method": "A learned potential's quench, relaxed in r²SCAN by VASP.", "cubic_cell_side_angstrom": 11.77, "positions_angstrom": {"Mo": [[4.51, 4.91, 3.24], [9.95, 6.35, 10.57], [11.25, 5.09, 8.24], [8.45, 6.12, 5.95], [11.54, 2.0, 4.25], [6.06, 8.68, 2.25], [3.49, 7.66, 8.99], [2.57, 11.34, 1.61], [11.47, 8.6, 3.23], [7.2, 5.47, 10.53], [0.77, 0.16, 11.07], [9.59, 8.64, 5.28], [9.91, 0.73, 9.95], [9.74, 10.95, 0.15], [7.07, 10.6, 3.8], [1.47, 1.85, 1.59], [4.96, 6.31, 1.17], [7.47, 1.75, 8.94], [0.97, 5.79, 3.33], [1.36, 9.67, 8.45], [8.77, 2.72, 2.34], [5.88, 11.39, 10.42], [5.81, 2.58, 10.79], [4.68, 3.32, 5.85]], "Si": [[7.19, 1.99, 6.5], [3.87, 10.24, 9.14], [8.68, 5.8, 8.46], [2.95, 6.96, 11.32], [4.98, 2.53, 3.38], [4.62, 7.4, 3.83], [8.39, 0.15, 2.11], [8.19, 8.59, 7.39], [0.05, 0.05, 8.57], [4.62, 10.17, 0.77], [3.48, 1.22, 6.51], [5.47, 10.21, 5.95]], "Ti": [[1.23, 10.76, 3.77], [9.9, 6.67, 2.84], [11.63, 3.83, 2.12], [9.21, 3.52, 9.71], [7.81, 11.15, 6.4], [9.83, 1.24, 7.18], [3.69, 0.51, 11.19], [6.63, 4.16, 8.08], [6.83, 8.27, 5.18], [0.11, 2.68, 8.9], [1.54, 6.77, 7.25], [5.6, 0.67, 4.93], [2.09, 5.06, 9.5], [4.2, 10.11, 3.68], [9.79, 4.34, 4.1], [11.0, 0.59, 2.23], [7.04, 3.71, 4.6], [8.24, 8.1, 9.95], [5.36, 8.15, 10.89], [2.32, 9.59, 11.02], [2.87, 5.55, 5.21], [9.15, 4.62, 0.81], [8.7, 1.44, 4.44], [0.31, 9.91, 1.06], [8.94, 9.38, 2.66], [10.83, 2.22, 11.73], [4.69, 5.12, 10.43], [2.46, 0.58, 8.78], [3.0, 8.29, 1.78], [7.89, 1.62, 0.01], [10.31, 11.1, 4.78], [7.14, 6.12, 3.28], [5.46, 0.36, 7.94], [6.4, 4.07, 1.36], [4.14, 2.77, 8.84], [3.96, 2.76, 1.09], [2.31, 3.31, 3.76], [9.9, 8.28, 0.5], [3.04, 10.49, 6.55], [10.17, 10.28, 7.46], [2.44, 4.98, 1.16], [0.55, 7.08, 0.9], [0.91, 0.58, 6.2], [2.0, 7.96, 4.31], [2.25, 3.43, 7.05], [2.09, 2.68, 10.85], [7.52, 7.1, 0.74], [11.75, 4.62, 11.12], [11.09, 9.52, 10.12], [0.2, 4.02, 5.81], [7.24, 10.13, 0.43], [4.05, 7.96, 6.32], [9.2, 3.8, 6.76], [0.4, 9.22, 6.02], [8.11, 10.9, 9.29], [5.95, 9.33, 8.23], [5.73, 0.57, 1.92], [10.61, 7.61, 7.92]], "W": [[5.75, 5.83, 5.59], [6.26, 6.81, 8.19], [0.72, 7.27, 9.93], [11.19, 6.48, 5.36], [4.07, 5.38, 7.64], [3.05, 0.88, 3.98]]}}, "density": {"method": "The volume that VASP's r²SCAN gave after the learned potential's quench.", "known_error": "Against 31 measured amorphous metals it was 3% high on average, and its root-mean-square error in a change was 9%.", "g_per_cm3": 6.64}, "resistivity": {"method": "Calculated by the Kubo–Greenwood formula, in r²SCAN without spin, by our plane-wave PAW DFT code, at 500 eV on a shifted 3×3×3 mesh. The formula's delta function is broadened to a half-width of 0.1 eV at 1/e of its height. The conductivity is averaged over the axes. The structure is VASP's relaxed one, with no thermal motion, so the temperature enters only by the Fermi function. Spin–orbit coupling, localisation beyond the cell, and a real sample's impurities, voids and surfaces are left out.", "known_error": "It narrowly missed our bar on 93 measured amorphous metals with under 40% of Mn, Fe and Co. It was about 10% low on average, and the root-mean-square error of the logarithm was 26% (32% among films), against 53% for one constant. By a split made afterwards, the 71 that are based on transition metals give 21% against 28%, with 83% of clearly different pairs in the right order, where our bar is 85%. All ten that measure over 300 µΩ cm came out at 0.4 to 0.7 of that. Only one of the 93 held nitrogen, and none was a boride or phosphide of an early transition metal.", "cautions": ["Some of these results are doubtful; see the notes after them."], "at_300_k_microohm_cm": 167.0, "at_other_broadenings_microohm_cm": {"0.05 eV": 172.0, "0.2 eV": 157.0, "0.4 eV": 151.0}, "notes_on_the_results": {"cautions": ["In this cell, the program found no broadening at which the conductivity is level at 300 K.", "Among the checked alloys that were calculated at 100 to 200 µΩ cm, one constant did as well as this method (22%), so a small difference from another such alloy may not be real."]}}, "density_of_states": {"method": "Our sums over the same levels, in r²SCAN without spin, by our plane-wave PAW DFT code, each broadened by exp(−x²/s²) with s = 0.15 eV, and counting both spins.", "known_error": "It wasn't checked against measurements. A measured Sommerfeld coefficient is larger than the bare one, by the electrons' coupling to vibrations and spins.", "at_the_fermi_level_per_ev_and_atom": 0.92}, "run_times": ["r²SCAN ground state and Kubo–Greenwood sums in our DFT code (100 atoms): 277 s on 16 vCPUs (AMD EPYC)."]}